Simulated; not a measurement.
{"formula": "ScRu", "space_group": "Pm-3m", "property": "the formation energy and the cohesive energy", "method": {"name": "the RPA on formation and cohesion, starting from the crystal as relaxed in r²SCAN", "program": "VASP 6.6.1", "as_run": ["VASP calculated the energy by the RPA, with exact exchange, on r²SCAN's orbitals, for the structure that r²SCAN relaxed, and moved no atom."], "by_quantity": ["formation energy, cohesive energy: RPA"], "in_general": "Exact exchange plus correlation in the random-phase approximation (RPA), on r²SCAN's orbitals, for the relaxed crystal, its elements and most free atoms, without vibrations. It takes metals and magnets. In our tests it missed 41 measured formation enthalpies by 0.05 eV per atom on average, and r²SCAN by 0.07. Twelve light insulators' cohesive energies were 0.1 to 0.4 eV per atom below the measurements in Goldzak et al. (2022). VASP gives the exchange and correlation energies. In a second check, our DFT code repeats them for the crystal and most elements, but no free atom. Our own scripts combine and extrapolate runs with several cutoffs, k-meshes, boxes and frozen cores.", "caveats": ["The error is judged from the changes with the k-mesh and from tests against a second program. The cohesive energy's error also has an allowance for the free atoms, which is largest, and partly a guess, for an open d shell. Both errors leave out the RPA's own error.", "The RPA's orbitals, r²SCAN's and not PBEsol's, were chosen here partly because they matched measured energies and volumes slightly better, in tests that may have included this crystal."]}, "notes": ["VASP calculated the energy by the RPA, with exact exchange, on r²SCAN's orbitals, for the structure that r²SCAN relaxed, and moved no atom.", "The error is judged from the changes with the k-mesh and from tests against a second program. The cohesive energy's error also has an allowance for the free atoms, which is largest, and partly a guess, for an open d shell. Both errors leave out the RPA's own error. Between two forms of one formula the elements cancel, which usually leaves an error of 0.01 to 0.025 eV per atom. The calculations went as far as 216 k-points for ScRu."], "values": {"formation_energy_by_the_RPA_in_eV_per_atom": -0.53, "cohesive_energy_by_the_RPA_in_eV_per_atom": 5.79}, "structure": {"cell": {"a": 3.193}, "sites": [["Sc", "1a", 0, 0, 0], ["Ru", "1b", 0.5, 0.5, 0.5]], "relaxed_in": "r²SCAN", "starting_structure": "a measured one from the Crystallography Open Database"}, "notes_on_the_results": {"notes": ["Formation energy by the RPA: −0.53 ± 0.03 eV per atom, from hcp Sc (space group P6_3/mmc) and hcp Ru (space group P6_3/mmc), whose energies were found beforehand. Solid Sc and Ru are as r²SCAN+rVV10 relaxed them.", "r²SCAN itself gives a formation energy of −0.559 eV per atom. From the RPA's forms of the elements, without the false moments that it gives metallic Sc, it would give about −0.58.", "Cohesive energy by the RPA: 5.79 ± 0.19 eV per atom, from free atoms, without zero-point motion. For comparison, it gives 3.9 ± 0.3 for hcp Sc and 6.6 ± 0.3 for hcp Ru, in eV per atom.", "r²SCAN itself gives a cohesive energy of 5.72 eV per atom."], "on_the_method": {"uncertainty_of_the_calculation": {"formation energy": "0.03 eV per atom", "cohesive energy": "0.19 eV per atom"}}}, "run_times": {"this_calculation": ["Choice of k-meshes: 1 s on 4 vCPUs (AMD EPYC).", "VASP, r²SCAN ground state (2 atoms, 18×18×18 k-mesh): 36 s on 16 vCPUs (Intel Xeon).", "VASP, RPA@r²SCAN total energy with its ground state (2 atoms, 4×4×4 k-mesh, 460 eV cutoff, all bands, 307 eV response cutoff): 4.3 min on 16 vCPUs (Intel Xeon).", "VASP, RPA@r²SCAN total energy at reduced cutoffs with its ground state, 3 runs (2 atoms, 380 eV cutoff, bands to 217 eV, 148 eV response cutoff): from 78 s (4×4×4 k-mesh) to 2.7 min (6×6×6 k-mesh) on 16 vCPUs, summing to 5.6 min.", "Together these used 2.8 vCPU-hours."]}}